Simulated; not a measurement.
{"formula": "Li3MgNi3O8", "space_group": "P1", "property": "refractive index and optical absorption", "method": {"name": "r²SCAN+U by independent particles, moved to HSE06's gap, without excitons, local fields, phonons or spin–orbit coupling", "program": "dft", "known_error": "We have no test on magnets, and in our tests on 54 other crystals with direct gaps over 1.2 eV, it missed the refractive index measured below the gap by 3% on average."}, "notes": ["The onsets share the error of HSE06's gap. In our tests on 44 magnetic insulators of 3d metals, HSE06 missed the measured gap, mostly an edge of absorption, by 0.7 eV on average, and was usually too wide.", "Coordinates of k are in the reciprocal axes of the conventional cell.", "The remaining notes are on the crystal's structure and ground state.", "In our tests on oxides, the gap in r²SCAN with a U missed measured ones by 0.5 eV on average, and was about as often too wide as too narrow.", "r²SCAN+U can choose the wrong magnetic order, or give one to a crystal that really has none."], "caution": "Some of these results are doubtful; see the notes after them.", "values": {"refractive_index_at_long_wavelengths": 2.46, "electronic_permittivity": 6.06, "refractive_index_at_589_nm": 2.74, "refractive_index_at_589_nm_by_polarisation": {"nearly perpendicular to the ac plane": 2.47, "nearly perpendicular to the ab plane": 2.84, "at 3° from a": 2.89}, "birefringence_at_long_wavelengths": 0.345, "birefringence_at_589_nm": 0.425, "abbe_number": null, "onset_of_direct_absorption_at_1_per_μm_eV": 2.2, "onset_above_band_gap_eV": 0.11, "onset_of_direct_absorption_at_10_per_μm_eV": 3.13, "direct_absorption_at_589_nm_per_μm": 0, "efficiency_of_an_ideal_solar_cell_0.5_μm_thick_by_direct_absorption_percent": 16.7}, "structure": {"cell": {"a": 4.849, "b": 5.031, "c": 5.726, "alpha": 91.28, "beta": 90.82, "gamma": 107.38}, "sites": [["Li", "1a", 0, 0, 0], ["Li", "1a", 0.0139, 0.005, 0.4631], ["Li", "1a", 0.5249, 0.0128, 0.6885], ["Mg", "1a", 0.0167, 0.5107, 0.7216], ["Ni", "1a", 0.014, 0.5024, 0.2241], ["Ni", "1a", 0.5164, 0.5081, 0.4672], ["Ni", "1a", 0.5163, 0.5037, 0.9725], ["O", "1a", 0.2504, 0.7102, 0.9947], ["O", "1a", 0.2559, 0.7157, 0.4632], ["O", "1a", 0.2595, 0.2858, 0.236], ["O", "1a", 0.3099, 0.2907, 0.7068], ["O", "1a", 0.7436, 0.7459, 0.6999], ["O", "1a", 0.7513, 0.7097, 0.227], ["O", "1a", 0.7735, 0.297, 0.4551], ["O", "1a", 0.7803, 0.2948, 0.978]], "relaxed_in": "r²SCAN+U (U = 2.4 eV on Ni)", "starting_structure": "a calculated one from the Materials Project"}, "ground_state": {"method": "r²SCAN+U", "program": "dft", "energy_above_hull_meV_per_atom": 73, "magnetic_order": "ferromagnetic", "kind_of_order_is_decided_in_this_method": false}, "notes_on_the_results": {"notes": ["Every transition is moved up by 1.34 eV, which makes the least direct gap 2.15 eV, as in HSE06. The band gap in HSE06 is 2.09 eV, and without phonons nothing is absorbed between the two.", "The transition across r²SCAN+U's least direct gap, at the zone-boundary point k = (0.5, −0.5, 0), is forbidden or nearly so: its Kane energy 2|p|²/m is under 0.01 eV. No transition at that point up to 3.0 eV higher has a mean Kane energy of 1 eV.", "Some polarisation reaches 1 per μm at 2.18 eV, and at 2.30 eV all of them do, a spread of 0.11 eV. The first polarisation lies at 34° from c and the last at 28° from b, 83° apart.", "Up to 9 eV, the mean ε₂, smoothed by 0.1 eV, has a peak of 11 at 4.7 eV.", "The mean index rises by 0.1806 from 656 to 486 nm, for an Abbe number of 9.6, which doesn't count, since the crystal absorbs at or near those wavelengths.", "Sunlight (AM1.5G) offers 12.7 mA/cm² above the band gap of 2.09 eV, of which a film 500 nm thick on a mirror, with no reflection at its front, absorbs 10.2 by direct transitions. With only the radiative loss of a perfect absorber with that gap, a film's efficiency would be 16.7%. That is as uncertain as the absorption near the edge.", "The shift exceeds the gap that it corrects, so the strength of the absorption near the edge is uncertain. Where that absorption is strong, the index is uncertain too, even at long wavelengths. In a magnet one shift for all transitions is crude, and those within an ion's own shell, which colour many such crystals, are missing.", "The remaining notes are on the crystal's structure and ground state.", "The magnetic order is undecided, since the lowest states are too close to rank with confidence.", "The gap depends on the order: in r²SCAN+U and on the same k-points, another state, with opposed spins and no net moment, has a gap that is 0.06 eV wider."]}, "run_times": {"this_property": ["HSE06 single point with band energies (15 atoms, 48 k-points, bands at 7 k-points, spin-polarised): 89 s on 16 vCPUs (Intel Xeon).", "r²SCAN+U single point with independent-particle optics (15 atoms, 320 k-points, 80-point k-mesh for the optics, 111 bands, k·p interpolation between the k-points, spin-polarised): 50 s on 16 vCPUs (AMD EPYC).", "r²SCAN+U single point with independent-particle optics (15 atoms, 320 k-points, 1 k-point for the optics, 34 empty bands, spin-polarised): 3.6 min on 16 vCPUs (Intel Xeon).", "Together these used 95 vCPU-minutes."]}}